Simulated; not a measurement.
{"formula": "LaFeCuSi2", "space_group": "I-4m2", "property": "altermagnetism and spin splitting", "method": {"name": "r²SCAN", "program": "dft", "known_error": "Its classing of a given order agreed with a second analysis for all 137 antiferromagnets in our tests, so it is as sure as the calculated order and structure."}, "notes": ["The remaining notes are on the crystal's structure and ground state.", "r²SCAN puts the magnetic metals Cr, Fe and Co too low in energy beside many of their compounds, so one that has been made can seem unstable, most of all where that element is among its competing phases.", "r²SCAN can give a metal moments that are too large, or that the real one lacks, and can choose the wrong order."], "values": {"is_altermagnet": false, "largest_spin_moment_within_a_sphere_μB": 2.45}, "structure": {"cell": {"a": 4.152, "c": 9.943}, "sites": [["La", "2a", 0, 0, 0], ["Fe", "2c", 0, 0.5, 0.25], ["Cu", "2d", 0, 0.5, 0.75], ["Si", "4e", 0, 0, 0.3712]], "relaxed_in": "r²SCAN", "starting_structure": "a calculated one from the Open Quantum Materials Database"}, "ground_state": {"method": "r²SCAN", "program": "dft", "energy_above_hull_meV_per_atom": 51, "magnetic_order": "antiferromagnetic"}, "notes_on_the_results": {"notes": ["In the calculated order, spins are opposed in all of the Fe–Fe pairs at 4.15 Å and in half at 5.77 Å. The real crystal's pattern can be another.", "It isn't an altermagnet, since a translation takes one spin's atoms to the other's, which makes the two spins' bands the same at every k-point. None of the orders that were searched is one."]}}